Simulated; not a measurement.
{"formula": "SrIrIn4", "space_group": "Pmma", "property": "pair of antisites", "of": {"defect": "In and Ir on each other's sites", "charge": 0}, "method": {"name": "r²SCAN supercell, relaxed in a fixed cell", "program": "dft", "known_error": "It wasn't checked against measurement; in our tests larger cells changed it by up to 0.52 eV, and may change it by more where the two atoms aren't neighbours or leave their sites."}, "notes": ["Two nearby atoms of unlike elements, from among In, Ir and Sr, were exchanged in a supercell of 48 atoms that repeats every 11.6 Å, and all atoms were relaxed in the fixed cell.", "An element's sites are numbered in the order in which the structure lists them.", "The values leave out spin–orbit coupling."], "structure": {"cell": {"a": 8.693, "b": 4.346, "c": 7.695}, "sites": [["Sr", "2e", 0.25, 0, 0.3948], ["Ir", "2e", 0.25, 0, 0.8107], ["In", "2a", 0, 0, 0], ["In", "2f", 0.25, 0.5, 0.0589], ["In", "4j", 0.067, 0.5, 0.6918]], "relaxed_in": "r²SCAN", "starting_structure": "a calculated one from the Materials Project"}, "values": {"energy_to_exchange_two_nearby_atoms_eV": 2.23}, "ground_state": {"method": "r²SCAN", "program": "dft", "energy_above_hull_meV_per_atom": 0, "magnetic_order": "none"}, "notes_on_the_results": {"notes": ["The cheapest pair that stays exchanged is In1–Ir (2.62 Å), whose exchange takes 2.23 eV.", "The mean distance to the atoms that were nearest to each site goes from 2.62 to 2.67 Å with Ir on In1's site (1 In and 1 Ir) and from 2.80 to 3.01 Å with In on Ir's site (1 Ir and 7 In, which end at 2.67 to 3.24 Å). Those atoms are each site's nearest before the swap, and needn't be so afterwards. The distances that shorten by 0.4 Å or more, to under 3.6 Å, are 1 Ir–Sr from 3.74 to 3.05 Å and 2 In–Ir from 3.27 to 2.84 Å. In all, 1 In and 1 Ir move by 0.6 to 0.8 Å.", "A learned potential (PET-OMat) gave DFT its first guesses, and found no other low minimum by pushing the atoms around this pair, leaving aside any in which it goes back. Also relaxed: In2–Ir (2.89 Å), 0.01 eV higher; In2–Sr (3.38 Å), 0.23 eV higher; In1–Sr (3.74 Å), 0.42 eV higher; In3–Sr (3.57 Å), 0.42 eV higher; In3–Sr (3.53 Å), 0.51 eV higher; In3–Ir (2.84 Å), 0.66 eV higher; Ir–Sr (4.63 Å), 3.79 eV higher; Ir–Sr (4.49 Å), 5.17 eV higher. Part of that comparison is only on the relaxation's coarser k-points. Ir–Sr (3.20 Å) doesn't count, since on relaxing one of the two atoms goes back to its own site."]}, "run_times": {"this_property": ["The learned potential PET-OMat, relaxations of a supercell with an antisite pair, 2 runs (48 atoms): 43 s (8 defect positions) and 46 s (2 defect positions) on 16 vCPUs (AMD EPYC).", "r²SCAN relaxation in a fixed cell, 13 runs (48 atoms, 16 k-points): from 41 s to 1.7 min (both of those: 6 steps) on 16 vCPUs, summing to 14 min.", "r²SCAN single point, 26 runs: from 14 s (12 atoms, 500 k-points) to 2.8 min (48 atoms, 5×5×5 k-mesh) on 16 vCPUs (AMD EPYC), summing to 34 min.", "r²SCAN single point (12 atoms, 64 k-points): 16 s on 4 vCPUs (AMD EPYC).", "Together these used 13 vCPU-hours.", "Its runs, timed or not, include those on the perfect crystal."]}}